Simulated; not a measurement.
{"material": "amorphous Si₅₀Ca₂₉B₂₁ oxide", "nominal_atomic_percent": {"B": 8.06, "Ca": 11.13, "O": 61.61, "Si": 19.19}, "how_its_cells_were_made": "The learned potential PET-MAD-S 1.6 cooled 6 melts of about 99 atoms (starting temperature 3700 to 4400 K) at 100 to 120 K/ps, with its pressure corrected to DFT's, to 45% of their starting temperature, and then to 300 K in a few ps. VASP, in r²SCAN+rVV10 without spin, then relaxed each glass's atoms and volume at 0 K. Springs kept the hot anions from pairing. So fast a quench leaves more disorder than a real glass has, and the composition may really crystallise or unmix.", "cell": "Number 1 of 6. One cell's values scatter about the glass's.", "atoms_in_the_cell": {"B": 8, "Ca": 11, "O": 61, "Si": 19}, "structure": {"method": "A learned potential's quench, last relaxed in r²SCAN+rVV10 by our DFT code.", "cubic_cell_side_angstrom": 11.057, "positions_angstrom": {"B": [[0.93, 3.99, 0.23], [1.42, 5.52, 5.98], [6.42, 2.83, 8.63], [9.48, 8.51, 8.86], [9.63, 4.66, 0.78], [2.66, 10.98, 6.78], [1.99, 9.91, 8.92], [0.57, 1.6, 4.19]], "Ca": [[2.48, 9.53, 0.69], [3.32, 0.87, 3.5], [7.56, 0.02, 8.94], [9.87, 5.24, 8.52], [5.75, 7.76, 10.14], [8.69, 3.57, 5.62], [2.14, 8.29, 4.21], [10.72, 10.76, 6.85], [6.86, 5.71, 2.61], [4.32, 2.3, 6.9], [1.63, 4.65, 3.37]], "O": [[0.83, 8.74, 6.21], [10.3, 3.53, 7.25], [9.61, 7.67, 5.99], [0.99, 4.0, 9.88], [6.08, 1.63, 8.23], [7.42, 3.08, 9.58], [7.29, 1.26, 0.44], [9.02, 10.77, 5.04], [0.54, 6.06, 6.93], [8.48, 0.42, 2.55], [10.79, 6.84, 3.16], [9.88, 7.86, 0.9], [4.81, 8.87, 6.64], [1.57, 2.4, 7.75], [5.77, 3.92, 8.03], [10.4, 4.44, 4.22], [2.07, 6.22, 5.09], [9.36, 9.74, 8.42], [2.93, 2.17, 9.95], [8.53, 7.93, 9.73], [4.67, 2.35, 4.74], [0.13, 1.82, 5.53], [8.75, 1.07, 7.21], [8.41, 6.23, 4.23], [2.73, 6.61, 2.63], [3.97, 0.09, 7.33], [0.02, 4.64, 0.97], [7.25, 7.01, 0.7], [6.07, 9.55, 4.31], [1.53, 4.13, 5.91], [3.21, 9.2, 8.85], [1.02, 8.9, 2.23], [10.46, 7.62, 8.41], [9.04, 5.19, 2.02], [5.75, 9.74, 9.02], [10.95, 0.57, 3.53], [3.24, 4.25, 8.31], [6.87, 3.81, 3.96], [7.0, 7.67, 5.9], [4.96, 6.47, 8.53], [4.32, 2.74, 1.13], [9.67, 9.23, 3.11], [7.19, 1.63, 5.2], [1.55, 2.3, 3.65], [1.89, 3.33, 0.95], [3.8, 9.72, 2.93], [4.73, 4.54, 10.33], [1.2, 9.87, 9.95], [6.97, 10.32, 6.55], [6.07, 1.41, 2.82], [2.42, 0.13, 5.5], [1.72, 10.7, 7.76], [9.27, 5.59, 10.73], [5.31, 7.6, 2.73], [6.66, 3.82, 0.94], [8.33, 5.49, 6.8], [6.26, 10.1, 1.77], [4.76, 5.33, 1.73], [2.73, 0.71, 1.19], [4.0, 7.71, 0.49], [9.17, 3.3, 0.48]], "Si": [[8.31, 6.74, 5.82], [5.07, 4.1, 0.75], [5.33, 9.25, 2.89], [6.2, 9.06, 5.84], [7.94, 0.45, 6.01], [4.69, 4.96, 8.76], [9.57, 10.78, 3.51], [4.06, 6.87, 1.84], [2.16, 3.24, 9.01], [10.65, 8.23, 2.28], [6.15, 2.41, 4.14], [7.68, 2.85, 0.11], [9.73, 5.63, 3.42], [8.71, 7.09, 0.08], [2.93, 2.11, 0.54], [7.02, 0.49, 1.89], [0.56, 3.01, 6.59], [11.01, 7.6, 6.83], [4.51, 9.73, 8.02]]}}, "density": {"method": "The volume that VASP's r²SCAN+rVV10 gave after the learned potential's quench.", "known_error": "It was 4% from the measured density (root mean square) in 45 oxide glasses and dense films.", "g_per_cm3": 2.5}, "thermal_conductivity": {"method": "Calculated by the harmonic theory of Allen and Feldman, in r²SCAN+rVV10 without spin, by our plane-wave PAW DFT code. That relaxed the cell's atoms again at its volume, to 0.003 eV/Å, and found its force constants by perturbation theory, at 500 eV and Γ. They were interpolated to 4×4×4 wavevectors, with the long-ranged forces of the Born charges. A mode's diffusivity sums its couplings to the others by the heat flux, and we gave that sum's delta function a Gaussian's standard deviation of 1.4 meV, which is four spacings of the lower half of the modes. The modes have Bose–Einstein statistics, and the structure is frozen at every temperature. Anharmonicity, the long free paths of sound waves, any electrons' heat and a film's interfaces are left out.", "known_error": "It usually reads low, and it failed its check on films. For about 55 bulk oxide glasses at room temperature, it gave a median 0.8 of the measured value, and 0.65 to 1.1 for eight in ten. About a quarter of those were measured as diffusivities, which we multiplied by our own heat capacities. For 19 oxide and nitride films the median was 0.8 too, but that range was 0.5 to 1.6, and it predicted the changes between one laboratory's films no better than assuming none. In–Zn and In–Ga–Zn oxides read 0.45 to 0.75, and no oxide of Hf or Zr could be checked. Other temperatures are nearly unchecked, and the cold values can be much lower still, as Si₃N₄'s was at 100 K.", "cautions": ["Some of these results are doubtful; see the notes after them."], "at_300_k_w_per_m_k": 0.713, "along_x_y_and_z_at_300_k_w_per_m_k": [0.714, 0.772, 0.652], "by_temperature_w_per_m_k": {"100 K": 0.391, "150 K": 0.522, "200 K": 0.608, "250 K": 0.668, "300 K": 0.713, "400 K": 0.775, "500 K": 0.814, "600 K": 0.84}, "notes_on_the_results": {"cautions": ["In this cell, some interpolated modes away from Γ are imaginary, and are left out."]}}, "dielectric_response": {"method": "Perturbation theory in r²SCAN+rVV10 by our DFT code, on a shifted 2×2×2 mesh, with the ions' part from the harmonic modes at Γ. One soft mode can dominate that part in a cell.", "known_error": "These weren't themselves checked against measurements. In 356 oxide cells both constants were a median 2% above those of a method in VASP, whose static constant erred by about 25% against measured oxides. That one was 1.6 to 1.8 times too high for five of nine films with much La or Zr, and only 0.4 to 0.6 of the four highest measured constants, those of Nb₂O₅, SrTa₂O₆, LaLuO₃ and a bismuth borate.", "electronic_dielectric_constant": 2.44, "static_dielectric_constant": 6.49, "mean_born_charges_e": {"B": 2.14, "Ca": 2.34, "O": -1.67, "Si": 3.12}}, "run_times": ["r²SCAN+rVV10 relaxation, perturbation theory with a field and Allen–Feldman sums in our DFT code (99 atoms): 381 s on 16 vCPUs (AMD EPYC)."]}